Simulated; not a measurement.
{"formula": "Mg2Ag6Ga3", "space_group": "P-1", "property": "electric field gradients and quadrupole couplings", "method": {"name": "r²SCAN", "program": "dft", "known_error": "In our tests on 74 crystals, 83 quadrupole couplings of various elements lay typically 10% from the measured ones, and within 25% four times in five, though small ones can be far off."}, "notes": ["The gradients are for atoms at rest. Vzz is the tensor's principal value of largest size. A coupling is the size of eQVzz/h, for the isotope's tabulated quadrupole moment Q (Stone, IAEA, INDC(NDS)-0833, 2021). A site's number counts its element's sites in the structure's order."], "caution": "Some of these results are doubtful; see the notes after them.", "values": {"sites": {"Mg": {"Vzz_1e21_V_per_m2": -0.76, "asymmetry": 0.25, "isotope": "25Mg", "quadrupole_coupling_size_MHz": 3.66, "highest_NQR_line_MHz": 1.08}, "Ag1": {"Vzz_1e21_V_per_m2": 2.25, "asymmetry": 0.86}, "Ag2": {"Vzz_1e21_V_per_m2": 6.08, "asymmetry": 0.27}, "Ag3": {"Vzz_1e21_V_per_m2": 6.28, "asymmetry": 0.35}, "Ga1": {"Vzz_1e21_V_per_m2": 10.4, "asymmetry": 0.29, "Vzz_axis": "at 88° to its shortest bond (to Ag)", "isotope": "69Ga", "quadrupole_coupling_size_MHz": 42.9, "highest_NQR_line_MHz": 21.8}, "Ga2": {"Vzz_1e21_V_per_m2": 5.56, "asymmetry": 0.96, "Vzz_axis": "at 86° to its shortest bond (to Ag)", "isotope": "69Ga", "quadrupole_coupling_size_MHz": 23.0, "highest_NQR_line_MHz": 13.1}}}, "structure": {"cell": {"a": 5.003, "b": 6.79, "c": 6.961, "alpha": 107.38, "beta": 109.07, "gamma": 106.07}, "sites": [["Mg", "2i", 0.2735, 0.7731, 0.6818], ["Ag", "2i", 0.2475, 0.0831, 0.4454], ["Ag", "2i", 0.2775, 0.4451, 0.2891], ["Ag", "2i", 0.305, 0.7566, 0.0965], ["Ga", "1a", 0, 0, 0], ["Ga", "2i", 0.2037, 0.3622, 0.7922]], "relaxed_in": "r²SCAN", "starting_structure": "a calculated one from the Alexandria database"}, "ground_state": {"method": "r²SCAN", "program": "dft", "energy_above_hull_meV_per_atom": 32, "magnetic_order": "none"}, "notes_on_the_results": {"notes": ["By Löwdin's projections, Ga1's p orbital along the axis of Vzz holds 0.77 electrons, and the two across it 1.05 each on average; Ga2's p orbital along the axis of Vzz holds 0.86 electrons, and the two across it 0.98 each on average. These counts move charge from anions to cations, so they compare only between sites with like neighbours, and to about 0.03 electron. In our tests such counts followed large changes of a gradient, but not always those of about 10%.", "At Mg, Ag1, Ag2 and Ag3, a coarser mesh of k-points may change the gradient by up to a quarter, or by 0.04 × 10²¹ V/m² where it is small.", "Where the asymmetry is near 1, Vzz's sign and axis say little."]}, "run_times": {"this_property": ["r²SCAN single point with electric field gradients, 2 runs (11 atoms): 25 s (490 k-points) and 40 s (1,053 k-points) on 16 vCPUs (AMD EPYC).", "r²SCAN single point (11 atoms, 490 k-points): 35 s on 16 vCPUs (AMD EPYC).", "Together these used 27 vCPU-minutes."]}}